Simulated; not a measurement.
{"material": "Fm-3m MgO(100) on P6₃/mmc Ru(10-10)", "what": "A dielectric film's permittivity, and the inverse capacitance of its ideal interface, calculated in r²SCAN+rVV10", "check_against_measurements": "The interface capacitance from this method failed its check against measurements, so it is only an ideal, abrupt interface's and shouldn't be taken for a real device's. On six measured capacitors it did worse than guessing, being about 60 m²/F too low for two of amorphous Al₂O₃, for which sapphire stood in, and from 7 too low to 9 too high for the others. The permittivities were far better than guessing, but also missed the bars that were set beforehand: the static one through a few crystals with soft modes, and the electronic one narrowly.", "cell": {"method": "Both lattices are from r²SCAN+rVV10 in VASP, and the electrode is strained to fit the film. This is the pair's smallest fit, whose faces needn't be those that would grow. The learned potential PET-MAD, with D3's dispersion, relaxed 32 placings and chose the endings and how the two lie. r²SCAN+rVV10 in our DFT code then relaxed the stack to 0.01 eV/Å, within any symmetry that it nearly had, and with the electrode's last 3 Å held where that potential left it. The DFT runs have no spin. It wasn't searched for unstable modes, and nothing tests whether the two would react.", "film": {"bulk_lattice_lengths_A": [4.185, 4.185, 4.185], "atoms": 88, "thickness_between_outer_atoms_A": 21.2, "plane_at_the_interface_before_relaxing": "4 Mg and 4 O"}, "electrode": {"bulk_lattice_lengths_A": [2.699, 2.699, 4.267], "atoms": 30, "thickness_between_outer_atoms_A": 9.9, "plane_at_the_interface_before_relaxing": "3 Ru", "strain_in_the_plane": "+3.4% and −1.9%"}, "shortest_distance_across": "2.35 Å, from the electrode's Ru to the film's O"}, "definitions": "The permittivity is along the film's normal. For a film of thickness t, 1/C per area is t/(ε ε₀) plus this one interface's inverse capacitance, and a capacitor's other interface adds its own. t counts from where the film would begin if all its atoms had the density of its middle, and each Å by which that plane is moved into the film adds 11.29/ε m²/F. A negative value only means that the film acts thinner than t. The added oxide thickness is the same quantity in Å of SiO₂. The electrode's imperfect screening is included. A small part of that, the Fermi level's rise within its bands, was worked out from its levels outside the program. Here t counts from 1.37 Å above the electrode's highest atom. Our DFT code's own output counts t from the input's dielectric_boundary, midway between the two sides, and lacks that small part, so it prints another value.", "with_relaxed_ions": {"method": "r²SCAN+rVV10, on 6×3 k-points with 0.15 eV of Gaussian smearing. A charged sheet over the film draws in 3×10¹² electrons per cm², and the values come from a straight line through the potential's change in the film. The ions relax in its field, at 0 K, with the film free along its normal and in shear but clamped in its plane. Constant forces cancel those that the first relaxation left.", "program": "Our DFT code (PAW, 500 eV)", "known_error": "The permittivity was a median of 4% from measurements at room temperature, on 39 crystals, but four of the five measured above 30 came out 18 to 110% too high. The inverse capacitance failed its check, and in trials on about 40 stacks a thicker film, a tighter relaxation or an electrode's finer k-mesh moved it by up to 0.8 m²/F, but for one that then fell into another structure.", "errors_from_the_lines_bend_and_any_leak_alone": {"permittivity": 0.01, "inverse_capacitance_m2_per_F": 0.02}, "static_permittivity": 9.83, "inverse_interface_capacitance_m2_per_F": -1.3, "added_oxide_thickness_A": -0.5}, "with_frozen_ions": {"method": "r²SCAN+rVV10, on 6×3 k-points with 0.15 eV of Gaussian smearing. A charged sheet over the film draws in 3×10¹² electrons per cm², and the values come from a straight line through the potential's change in the film. The ions are frozen.", "program": "Our DFT code (PAW, 500 eV)", "known_error": "The permittivity was 5% too high on average, against 36 measured crystals. This inverse capacitance wasn't compared with measurements. A k-mesh twice as fine moved it by up to 0.3 m²/F on ten electrodes. VASP repeated it within 0.5 on five of the six stacks that had a value in both codes.", "errors_from_the_lines_bend_and_any_leak_alone": {"permittivity": 0.003, "inverse_capacitance_m2_per_F": 0.04}, "electronic_permittivity": 3.02, "inverse_interface_capacitance_m2_per_F": -0.9, "added_oxide_thickness_A": -0.3}, "bulk_crystal": {"method": "The dielectric response of the film's bulk crystal in r²SCAN+rVV10, along the film's normal, at 0 K and in a fixed cell", "program": "our DFT code", "known_error": "Against measurements, the electronic value was 5% too high on average (41 crystals). The static one was a median of 5% off (43), but up to 60% too high where a mode is soft, and over three times too high in rutile.", "pressure_at_this_lattice_GPa": 1.3, "static_permittivity": 9.38, "electronic_permittivity": 3.01}, "structure": {"about": "As relaxed above. The first 88 atoms are the film's.", "cell_in_the_plane_A": [[2.959, 2.959], [-5.918, 5.918]], "symbols": "Mg O Mg O Mg O Mg O Mg O Mg O Mg O Mg O Mg O Mg O Mg O Mg O Mg O Mg O Mg O Mg O Mg O Mg O Mg O Mg O Mg O Mg O Mg O Mg O Mg O Mg O Mg O Mg O Mg O Mg O Mg O Mg O Mg O Mg O Mg O Mg O Mg O Mg O Mg O Mg O Mg O Mg O Mg O Mg O Ru Ru Ru Ru Ru Ru Ru Ru Ru Ru Ru Ru Ru Ru Ru Ru Ru Ru Ru Ru Ru Ru Ru Ru Ru Ru Ru Ru Ru Ru", "positions_A": "0.00 5.92 39.33; -1.48 4.44 39.37; -1.48 4.44 37.25; 0.00 2.96 37.25; 0.00 5.92 35.15; -1.48 4.44 35.15; -1.48 4.44 33.05; -2.96 2.96 33.05; 0.00 5.92 30.95; -1.48 4.44 30.95; -1.48 4.44 28.85; -2.96 5.92 28.85; -2.96 2.96 26.74; -1.48 4.44 26.74; -1.48 4.44 24.64; 0.00 2.96 24.64; -2.96 2.96 22.55; -1.48 4.44 22.54; -1.48 4.44 20.44; -2.96 2.96 20.44; -2.96 2.96 18.40; -1.48 4.44 18.42; -2.96 5.92 39.33; -1.48 7.40 39.37; -1.48 7.40 37.25; 0.00 5.92 37.25; -2.96 5.92 35.15; -1.48 7.40 35.15; -1.48 7.40 33.05; -2.96 5.92 33.05; -2.96 5.92 30.95; -1.48 7.40 30.95; -1.48 7.40 28.85; -2.96 8.88 28.85; -2.96 5.92 26.74; -1.48 7.40 26.74; -1.48 7.40 24.64; 0.00 5.92 24.64; -2.96 5.92 22.54; -4.44 4.44 22.54; -4.44 4.45 20.45; -2.96 5.92 20.43; -2.96 5.92 18.23; -4.46 4.46 18.21; 2.96 2.96 39.33; 1.48 1.48 39.37; 1.48 1.48 37.25; -2.96 5.92 37.25; 2.96 2.96 35.15; 1.48 1.48 35.15; 1.48 1.48 33.05; 0.00 0.00 33.05; 2.96 2.96 30.95; 1.48 1.48 30.95; 1.48 1.48 28.85; 0.00 2.96 28.85; 0.00 0.00 26.74; 1.48 1.48 26.74; 1.48 1.48 24.64; -2.96 5.92 24.64; -2.96 8.88 22.55; -4.44 7.40 22.54; -4.44 7.40 20.43; -5.92 5.92 20.45; -5.92 5.92 18.36; -4.44 7.40 18.40; 0.00 2.96 39.33; 1.48 4.44 39.37; 1.48 4.44 37.25; 2.96 2.96 37.25; 0.00 2.96 35.15; 1.48 4.44 35.15; -1.48 1.48 33.05; 0.00 2.96 33.05; 0.00 2.96 30.95; -1.48 1.48 30.95; -1.48 1.48 28.85; -2.96 2.96 28.85; 0.00 2.96 26.74; -1.48 1.48 26.74; -1.48 1.48 24.64; 0.00 0.00 24.64; 0.00 2.96 22.54; -1.48 1.48 22.54; -1.47 1.48 20.45; 0.00 2.96 20.43; 0.00 2.96 18.23; -1.45 1.46 18.21; -2.46 5.43 6.00; -2.96 2.96 6.65; -1.48 4.44 8.19; -1.97 1.98 8.94; -2.47 5.44 10.53; -2.96 2.96 11.25; -1.48 4.44 12.83; -1.96 1.96 13.56; -2.47 5.43 15.10; -2.96 2.96 15.70; -4.44 7.40 6.00; -4.93 4.93 6.65; -3.45 6.41 8.19; -3.94 3.95 8.94; 1.48 1.48 10.53; -4.94 4.94 11.29; -3.48 6.44 12.89; -3.96 3.96 13.56; 1.48 1.48 15.23; -4.83 4.84 15.92; -0.49 3.46 6.00; -0.98 0.99 6.65; 0.50 2.47 8.19; 0.00 0.00 8.94; -0.48 3.45 10.53; -0.97 0.98 11.29; 0.53 2.44 12.89; -5.92 5.92 13.70; -0.49 3.45 15.10; -1.08 1.09 15.92"}, "run_times": ["structure search with the learned potential PET-MAD and D3 (118 atoms): 127 s on 16 vCPUs (AMD EPYC).", "r²SCAN+rVV10 relaxation of the stack in our DFT code (118 atoms): 183 s on 16 vCPUs (AMD EPYC).", "r²SCAN+rVV10 gating of the stack with frozen ions in our DFT code (118 atoms): 328 s on 16 vCPUs (AMD EPYC).", "r²SCAN+rVV10 gating of the stack with relaxed ions in our DFT code (118 atoms): 1,249 s on 16 vCPUs (AMD EPYC).", "r²SCAN+rVV10 dielectric response of the bulk crystal in our DFT code (2 atoms): 12 s on 16 vCPUs (AMD EPYC)."]}